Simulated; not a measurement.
{"formula": "BiHgN", "space_group": "P-1", "property": "orbital make-up of the electronic states", "method": {"name": "r²SCAN+rVV10, with Löwdin's projections of the states", "program": "our DFT code", "known_error": "In our tests on 61 crystals, our DFT code and VASP agreed within 0.05 eV on a centre and 1 point on a share nine times in ten, but another choice of orbitals often changes a share by 10 to 60% of itself, and typically moves a centre by 0.1 eV, or by 0.3 for an early metal's d and 0.7 for a metal's p."}, "notes": ["Our DFT code projects the states on free atoms' orbitals, made orthogonal by Löwdin's method, and our own script averages over energy, so counts and shares are approximate.", "A shell's centre is the mean energy of the middle 80% of its filled states, over all its element's atoms, and its marks are the means around their 10% and 90% points. Its count includes its share of the bonds, so a formally empty shell has one too.", "Energies are from the Fermi level, and states are counted down to −12 eV, or −17 for Bi 6s and Hg 5d. A shell may have gaps between its marks, so its centre is a mean and needn't be a level. Weight in a distant band can pull a mark far out, and the centre too.", "Densities of states are of both spins, and are converged to about 5%, except beside narrow peaks and in dips. Those at the Fermi level are averaged over about 0.1 eV, so beside a steep edge they take in its tail.", "The rest of the states lies in shells that aren't named, such as most elements' outer s, or in no orbital, as between the atoms. Most metals' empty p shells aren't projected on, so their neighbours' counts and shares take in part of that weight.", "These states are calculated without spin–orbit coupling, which would split Bi 6p and Hg 5d."], "caution": "Some of these results are doubtful; see the notes after them.", "values": {"filled_shells": {"Bi 6s": {"electrons_per_atom": 1.9, "centre_eV": -11.08, "lower_mark_eV": -12.8, "upper_mark_eV": -6.7}, "Bi 6p": {"electrons_per_atom": 3.3, "centre_eV": -2.66, "lower_mark_eV": -6.3, "upper_mark_eV": -0.8}, "Hg 5d": {"electrons_per_atom": 10.0, "centre_eV": -7.26, "lower_mark_eV": -7.7, "upper_mark_eV": -6.7}, "N 2p": {"electrons_per_atom": 3.0, "centre_eV": -8.32, "lower_mark_eV": -10.1, "upper_mark_eV": -7.0}}, "states_at_the_fermi_level_per_eV_per_atom": 0.17, "mean_states_per_eV_per_atom_in_ranges_from_the_fermi_level": {"−1.5 to 0 eV": 0.23, "−0.3 to 0 eV": 0.18, "0 to 0.3 eV": 0.2, "0 to 1.5 eV": 0.45}, "shares_at_the_fermi_level_percent": {"Bi 6p": 66, "Bi 6s": 3, "Hg 5d": 2, "N 2p": 2, "the rest": 28}, "states_at_the_fermi_level_per_eV_per_atom_of_its_element": {"Bi 6s": 0.016, "Bi 6p": 0.34, "Hg 5d": 0.009, "N 2p": 0.008}}, "structure": {"cell": {"a": 3.345, "b": 9.539, "c": 11.54, "alpha": 80.81, "beta": 92.31, "gamma": 84.49}, "sites": [["Bi", "2i", -0.2078, 0.3354, 0.2781], ["Bi", "2i", 0.3312, 0.3454, 0.7722], ["Hg", "2i", 0.1153, 0.3407, 0.5223], ["Hg", "2i", 0.247, 0.3544, 0.035], ["N", "2i", 0.0224, 0.9971, 0.0477], ["N", "2i", 0.4781, 0.0031, 0.4523]], "relaxed_in": "r²SCAN+rVV10", "starting_structure": "a calculated one from the Alexandria database"}, "ground_state": {"method": "r²SCAN+rVV10", "program": "our DFT code", "energy_above_hull_meV_per_atom": 128, "magnetic_order": "none"}, "notes_on_the_results": {"notes": ["What a shell has below the lowest energy that is counted, as in the 2s bands of N, O and F, is left out, so its count can be short. That limit may run through a band here, so the marks and centres of N 2p may depend on it.", "Within 1.5 eV of the Fermi level the density of states, per eV and atom and averaged over about 0.1 eV, is highest (0.90) at +1.35 eV. Within 1.5 eV of the Fermi level it is lowest (0.13) at −1.15 eV.", "The remaining notes are on the crystal's structure and ground state.", "The crystal's relaxation moved far from the starting structure.", "Spin–orbit coupling takes the ground state's density of states at the Fermi level from 0.17 to 0.26 per eV per atom."]}, "run_times": {"this_property": ["Our DFT code, r²SCAN+rVV10 single point with density of states (12 atoms, 132 k-points, 840-point k-mesh for the density of states): 65 s on 16 vCPUs (AMD EPYC)."]}}